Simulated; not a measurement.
{"formula": "La5Al2As", "space_group": "I4/mcm", "property": "electric field gradients and quadrupole couplings", "method": {"name": "r²SCAN", "program": "dft", "known_error": "These runs use the DFT code's usual PAW data, as the ground state did."}, "notes": ["The gradients are for atoms at rest. Vzz is the tensor's principal value of largest size. A coupling is the size of eQVzz/h, for the isotope's tabulated quadrupole moment Q (Stone, IAEA, INDC(NDS)-0833, 2021). A site's number counts its element's sites in the structure's order.", "The gradients are those of the magnetic state, whose order, uneven filling of the orbitals or slight distortion can give a site a gradient or an asymmetry that the structure's symmetry forbids. Where it makes a site's atoms differ, the largest is given. An NQR line leaves out the hyperfine field of that order, which would split it."], "caution": "Some of these results are doubtful; see the notes after them.", "values": {"sites": {"La1": {"Vzz_1e21_V_per_m2": 2.89, "asymmetry": 0.0, "isotope": "139La", "quadrupole_coupling_size_MHz": 14.4, "highest_NQR_line_MHz": 3.08}, "La2": {"Vzz_1e21_V_per_m2": 10.9, "asymmetry": 0.18, "isotope": "139La", "quadrupole_coupling_size_MHz": 54.3, "highest_NQR_line_MHz": 11.6}, "Al": {"Vzz_1e21_V_per_m2": -1.53, "asymmetry": 0.13, "isotope": "27Al", "quadrupole_coupling_size_MHz": 5.44, "highest_NQR_line_MHz": 1.63}, "As": {"Vzz_1e21_V_per_m2": -8.93, "asymmetry": 0.0, "Vzz_axis": "along c (towards a neighbouring La)", "isotope": "75As", "quadrupole_coupling_size_MHz": 67.2, "highest_NQR_line_MHz": 33.6}}}, "structure": {"cell": {"a": 8.584, "c": 12.818}, "sites": [["La", "4c", 0, 0, 0], ["La", "16l", 0.172, 0.672, 0.1542], ["Al", "8h", 0.3809, 0.8809, 0], ["As", "4a", 0, 0, 0.25]], "relaxed_in": "r²SCAN", "starting_structure": "a guess, made by putting other elements into a known structure and scaling its cell"}, "ground_state": {"method": "r²SCAN", "program": "dft", "energy_above_hull_meV_per_atom": 76, "magnetic_order": "ferromagnetic", "kind_of_order_is_decided_in_this_method": false}, "notes_on_the_results": {"notes": ["By Löwdin's projections in the DFT code, As's p orbital along the axis of Vzz holds 1.35 electrons, and the two across it 1.25 each on average. These counts move charge from anions to cations, so they compare only between sites with like neighbours, and to about 0.03 electron. In our tests an imbalance of under 0.2 electron followed the gradient poorly.", "At La1, La2 and Al, a coarser mesh of k-points may change the gradient by up to a quarter, or by 0.04 × 10²¹ V/m² where it is small.", "The remaining notes are on the crystal's structure and ground state.", "The magnetic order is undecided, since the lowest states are too close to rank with confidence. DFT often gives a metal weak moments that the real one lacks, so this one's may not be real."]}, "run_times": {"this_property": ["r²SCAN single point with electric field gradients (16 atoms, 432 k-points, spin-polarised): 14 min on 4 vCPUs (Intel Xeon).", "r²SCAN single point with electric field gradients on a coarser k-mesh as a check (16 atoms, 200 k-points, spin-polarised): 8.9 min on 4 vCPUs (Intel Xeon).", "r²SCAN single point, 2 runs (16 atoms, 200 k-points, spin-polarised): 47 to 52 s each on 16 vCPUs (AMD EPYC).", "Together these used 1.9 vCPU-hours."]}}